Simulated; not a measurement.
{"material": "amorphous Ge₃₇Se₆₃", "family": "selector and phase-change alloys", "design": {"base": "Ge", "second": "Se", "second_percent": 63, "third": null, "third_percent": 0, "fourth": null, "fourth_percent": 0}, "nominal_atomic_percent": {"Ge": 37.0, "Se": 63.0}, "method": "One cell of this glass, which learned potentials quenched from the melt and DFT then relaxed. One cell's values scatter about the glass's. The melts were cooled under a load, which was chosen to bring six trial glasses near their measured densities. So fast a quench leaves more disorder than a real glass has, and the composition may really crystallise or unmix. VASP then calculated the cells in r²SCAN+rVV10 at one k-point, without spin. A cell counts as relaxed if no force is over 0.15 eV/Å. A learned potential proposes how the ions follow a strain or a field, and directions in which it slides are pinned. That can leave one cell's modulus a fifth too high. The moduli are Voigt's averages, an upper bound. Neighbours are counted within 0.4 Å of the sum of their covalent radii but not across four-membered rings, and their means are over the atoms. The mean bond length averages each kind of bond's median. The formation energy is from the elements' crystals and molecules, whose runs had their own cutoff and k-meshes, with no correction. The electrons' responses are plain r²SCAN's. The spectrum is of independent electrons on a finer mesh, with the empty bands raised by HSE06's shift. Tauc's line is fitted where α is 100,000 to 400,000 per cm. The index is at 1550 nm, from that spectrum alone. The index leaves out the defects' absorption, below the Tauc gap or under 0.25 eV in r²SCAN. A nearly gapless cell's index can be a fifth from the others'.", "check_against_measurements": {"summary": "Against measurements on chalcogenide films and glasses, this method's mean error, and its root-mean-square error in a change, were: density 3% low and 4% (32 cases, and 1 with no value); Young's modulus 14% low and 20% (32 cases); index 7% high and 11% (18 cases); dielectric constant κ 4% high and 24% (8 cases, and 2 with no value); Tauc gap 22% low and 29% (27 cases). Over amorphous materials of all sorts, they were 1% high and 2% for 50 bond lengths, and 1% high and 13% for 53 coordination numbers. Between like materials the Tauc gap did no better than predicting no change. There were too few cases to judge dielectric constant κ. No formation energy or thermal conductivity was compared.", "properties": {"density": {"bar": "met", "least_change_taken_as_resolved": "10%"}, "Young's modulus": {"bar": "missed, with an error in a change of 20%, against a bar of 13% and 44% for predicting no change", "least_change_taken_as_resolved": "22%"}, "refractive index": {"bar": "missed, with an error in a change of 11%, against a bar of 3.5% and 22% for predicting no change", "least_change_taken_as_resolved": "13%"}, "mean bond length": {"bar": "missed, with an error in a change of 2.7% among films, against a bar of 2% and 22% for predicting no change", "least_change_taken_as_resolved": "4%"}, "mean coordination number": {"bar": "missed, with an error in a change of 13% (15% among films), against a bar of 10% and 69% for predicting no change", "least_change_taken_as_resolved": "17%"}}, "failed": {"Tauc gap, between like materials": "an error in a change of 29%, against a bar of 9% and 24% for predicting no change"}}, "atoms_in_the_cell": {"Ge": 37, "Se": 63}, "density_g_per_cm3": 4.307, "youngs_modulus_gpa": 19.871, "mean_coordination": 2.7, "mean_bond_length_angstrom": 2.397, "formation_energy_ev_per_atom": -0.192, "bulk_modulus_gpa": 14.536, "shear_modulus_gpa": 7.81, "failures": [], "structure_from_the_learned_potential": {"cubic_cell_side_angstrom": 14.271, "positions_angstrom": {"Ge": [[13.253, 12.044, 4.489], [8.168, 3.199, 4.892], [4.141, 0.487, 14.266], [13.563, 10.928, 1.137], [6.583, 13.327, 9.504], [3.506, 6.388, 10.302], [4.016, 0.803, 7.694], [12.792, 7.517, 1.812], [6.867, 10.327, 10.887], [10.882, 1.59, 13.788], [8.17, 8.179, 13.183], [6.287, 4.471, 3.702], [0.004, 2.658, 14.127], [5.885, 7.791, 4.735], [8.324, 10.307, 4.212], [1.826, 3.685, 11.162], [1.413, 13.097, 6.308], [2.982, 7.821, 7.144], [12.598, 13.489, 8.146], [3.702, 11.508, 8.355], [3.624, 4.087, 12.957], [0.004, 4.748, 2.628], [10.725, 6.304, 9.091], [3.068, 3.115, 2.278], [6.638, 1.356, 2.574], [7.284, 2.433, 8.333], [9.713, 3.144, 1.853], [5.973, 9.748, 1.593], [2.769, 11.25, 0.296], [8.441, 5.049, 10.815], [10.517, 10.242, 13.541], [9.813, 13.147, 11.676], [10.788, 10.863, 6.677], [0.576, 0.79, 9.347], [0.083, 6.572, 9.575], [9.402, 7.503, 6.05], [2.155, 7.978, 1.588]], "Se": [[0.204, 9.291, 2.63], [9.506, 12.139, 5.14], [4.829, 6.013, 12.211], [0.299, 12.714, 9.288], [1.77, 1.633, 7.427], [4.748, 7.643, 8.762], [3.934, 10.794, 2.356], [9.008, 3.458, 7.126], [9.315, 1.251, 12.091], [10.882, 12.022, 8.746], [5.072, 2.162, 12.855], [8.197, 5.799, 13.084], [13.374, 2.628, 2.125], [10.194, 4.095, 3.919], [0.38, 6.122, 0.669], [6.185, 7.506, 2.381], [9.696, 8.496, 0.661], [6.675, 3.553, 10.347], [12.601, 1.444, 8.992], [4.107, 13.113, 6.351], [11.903, 11.957, 2.508], [1.226, 12.492, 3.951], [2.136, 1.166, 1.226], [7.224, 12.666, 11.712], [6.197, 10.043, 5.291], [7.784, 11.206, 2.108], [8.004, 0.809, 4.381], [12.855, 9.917, 13.353], [8.446, 6.952, 9.418], [12.345, 7.815, 9.975], [13.899, 4.461, 10.686], [0.814, 12.565, 0.421], [1.692, 1.319, 11.336], [9.328, 9.269, 7.627], [10.757, 3.959, 14.171], [12.995, 0.766, 13.225], [0.833, 6.692, 7.281], [11.2, 6.112, 6.742], [1.618, 7.706, 10.924], [10.104, 0.835, 1.65], [9.39, 9.448, 11.496], [6.016, 9.266, 13.484], [3.117, 4.296, 9.283], [12.734, 14.01, 5.817], [10.61, 4.231, 10.29], [1.855, 4.121, 4.005], [4.742, 2.275, 3.767], [5.345, 2.62, 6.966], [2.845, 10.09, 6.514], [2.27, 9.163, 13.648], [8.257, 0.28, 8.417], [13.078, 6.217, 3.946], [3.746, 6.817, 5.099], [9.876, 12.426, 14.063], [7.271, 3.417, 1.478], [5.981, 13.857, 1.217], [12.925, 10.16, 5.935], [3.84, 12.739, 12.999], [3.754, 4.901, 0.921], [6.368, 11.234, 8.427], [7.286, 6.381, 6.054], [4.57, 0.246, 9.919], [9.768, 8.415, 3.922]]}}, "structure_relaxed_by_dft": {"cubic_cell_side_angstrom": 14.349, "positions_angstrom": {"Ge": [[13.362, 12.18, 4.652], [8.151, 3.191, 5.018], [4.261, 0.479, 0.025], [13.779, 10.973, 1.254], [6.602, 13.441, 9.67], [3.292, 6.373, 10.394], [4.031, 0.834, 7.827], [12.972, 7.655, 1.857], [7.002, 10.4, 11.003], [10.974, 1.613, 13.96], [8.312, 8.199, 13.293], [6.254, 4.427, 3.827], [0.171, 2.686, 14.135], [5.997, 7.812, 4.745], [8.494, 10.246, 4.164], [1.027, 4.035, 11.062], [1.769, 12.886, 6.589], [3.085, 8.043, 7.141], [12.504, 13.501, 8.21], [3.89, 11.585, 8.26], [3.384, 3.964, 12.974], [0.044, 4.798, 2.596], [10.785, 6.411, 9.146], [3.142, 3.175, 2.273], [6.598, 1.307, 2.726], [7.247, 2.539, 8.51], [9.686, 3.117, 1.955], [6.105, 9.714, 1.586], [2.873, 11.253, 0.27], [8.527, 5.14, 10.942], [10.731, 10.249, 13.619], [9.975, 13.234, 11.757], [10.811, 10.908, 6.707], [0.45, 0.687, 9.454], [14.265, 6.732, 9.187], [9.517, 7.466, 6.057], [2.3, 7.946, 1.478]], "Se": [[0.415, 9.331, 2.69], [9.614, 12.135, 5.064], [4.567, 6.066, 12.328], [0.05, 12.68, 9.408], [1.698, 1.275, 7.377], [4.508, 7.928, 9.03], [4.031, 10.703, 2.32], [8.984, 3.499, 7.246], [9.411, 1.223, 12.25], [10.701, 12.102, 8.771], [5.21, 2.098, 13.028], [7.965, 5.871, 13.161], [13.496, 2.702, 2.017], [10.168, 4.1, 4.02], [0.403, 6.201, 0.642], [6.293, 7.482, 2.387], [9.965, 8.414, 0.598], [6.72, 3.648, 10.536], [12.533, 1.358, 9.081], [4.374, 13.316, 6.358], [12.096, 11.998, 2.59], [1.265, 12.716, 4.189], [2.254, 1.164, 1.261], [7.358, 12.739, 11.844], [6.377, 10.07, 5.278], [7.964, 11.119, 2.036], [8.021, 0.8, 4.515], [13.091, 9.973, 13.512], [8.477, 7.014, 9.5], [12.358, 8.084, 9.744], [13.628, 4.485, 9.028], [0.977, 12.616, 0.625], [1.589, 1.507, 11.265], [9.332, 9.28, 7.56], [10.67, 3.975, 0.001], [13.085, 0.905, 13.23], [0.84, 7.305, 7.031], [11.257, 6.037, 6.81], [1.228, 7.411, 11.023], [10.179, 0.823, 1.749], [9.528, 9.453, 11.574], [6.138, 9.285, 13.563], [2.867, 4.336, 9.382], [12.584, 14.085, 5.893], [10.766, 4.443, 10.5], [1.883, 4.189, 3.985], [4.727, 2.297, 3.907], [5.271, 2.747, 7.192], [3.317, 10.23, 6.262], [2.307, 9.213, 13.629], [8.21, 0.379, 8.553], [13.085, 6.216, 3.891], [3.869, 6.86, 5.195], [10.068, 12.434, 14.132], [7.244, 3.372, 1.617], [5.963, 13.854, 1.418], [13.024, 10.278, 6.085], [3.948, 12.776, 13.116], [3.893, 4.884, 0.895], [6.552, 11.349, 8.549], [7.362, 6.403, 6.1], [4.521, 0.214, 10.065], [9.939, 8.334, 3.918]]}}, "run_times": ["melt and quench on a learned NEP in LAMMPS, and an anneal on PET-MAD-S 1.6, 6 runs (100 atoms): 695 to 2,226 s each on 4 vCPUs (AMD EPYC, Intel Xeon).", "r²SCAN+rVV10 relaxation in VASP, 6 runs (100 atoms): 314 to 1,450 s each on 16 vCPUs (AMD EPYC, Intel Xeon).", "r²SCAN response to a field in VASP, 4 runs (100 atoms): 1,008 to 1,135 s each on 16 vCPUs (Intel Xeon).", "r²SCAN+rVV10 force constants in VASP, 4 runs (100 atoms): 441 to 494 s each on 16 vCPUs (AMD EPYC, Intel Xeon).", "r²SCAN+rVV10 elastic constants in VASP, 6 runs (100 atoms): 695 to 1,020 s each on 16 vCPUs (AMD EPYC, Intel Xeon).", "HSE06 levels in VASP, 4 runs (100 atoms): 159 to 249 s each on 16 vCPUs (AMD EPYC, Intel Xeon).", "r²SCAN optical spectrum in VASP, 4 runs (100 atoms): 367 to 663 s each on 16 vCPUs (AMD EPYC, Intel Xeon)."]}